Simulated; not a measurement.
{"formula": "BiMgS2Br", "space_group": "C2/m", "property": "band gap", "method": {"name": "HSE06, without phonons or spin–orbit coupling, but for the values that name the coupling", "program": "dft", "known_error": "In our tests on 56 compounds of Tl, Pb or Bi, HSE06 without spin–orbit coupling missed the measured gap by 0.5 eV on average, and was usually too wide."}, "notes": ["HSE06's band edges were sought on its k-mesh, at points where the ground state's bands lie at or near their edges, and where its own levels pointed to a narrower gap. So a place that symmetry doesn't fix is usually taken from those bands, and is only rough.", "The change that spin–orbit coupling makes to the gap is from HSE06 made self-consistent with it.", "In our tests on 16 gaps under 4 eV, HSE06 with the coupling was 0.2 eV narrower than measured on average, and it can be 1 eV narrower in an ionic crystal.", "Coordinates of k are in the reciprocal axes of the conventional cell."], "structure": {"cell": {"a": 12.755, "b": 3.929, "c": 9.615, "beta": 91.4}, "sites": [["Bi", "4i", 0.2886, 0, 0.1961], ["Mg", "2a", 0, 0, 0], ["Mg", "2c", 0, 0, 0.5], ["S", "4i", 0.0718, 0, 0.755], ["S", "4i", 0.3625, 0, 0.9475], ["Br", "4i", 0.3666, 0, 0.5636]], "relaxed_in": "r²SCAN", "starting_structure": "a calculated one, made by putting other elements into a structure from the Materials Project or the Crystallography Open Database and relaxing it with the learned potential PET-OMat"}, "values": {"band_gap_eV": 3.02, "gap_type": "indirect", "valence_top_at": "zone-boundary point k = (0, 0, 0.5)", "conduction_bottom_at": "zone-boundary point k = (1, 0, 0)", "least_direct_gap_eV": 3.13, "least_direct_gap_at": "near k = (0.67, 0, 0)", "band_gap_with_spin_orbit_eV": 2.52, "least_direct_gap_with_spin_orbit_eV": 2.58}, "ground_state": {"method": "r²SCAN", "program": "dft", "energy_above_hull_meV_per_atom": 0, "band_gap_eV": 2.64, "band_gap_with_spin_orbit_eV": 2.12, "magnetic_order": "none"}, "run_times": {"this_property": ["HSE06 single point with band energies, 2 runs (10 atoms): 10 s (25 k-points, bands at 4 k-points) and 16 s (48 k-points, bands at 5 k-points) on 16 vCPUs.", "HSE06+SOC single point with band energies (10 atoms, 25 k-points, bands at 4 k-points): 52 s on 16 vCPUs (AMD EPYC).", "Together these used 21 vCPU-minutes."]}}